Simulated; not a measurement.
{"material": "A free film of rock salt (Fm-3m) ZnO with (100) faces, 6 layers of cations thick, at its crystal's own lattice, bare", "series": ["A free film of rock salt (Fm-3m) ZnO with (100) faces, at its crystal's own lattice, bare. What changes is the thickness.", "A free film of a compound in the phase rock salt (Fm-3m) with (100) faces, 6 layers of cations thick, at its crystal's own lattice, bare. What changes is the compound."], "method": "Plane-wave PAW DFT in VASP 6.6.1, with static nuclei and a 600 eV cutoff, on a neutral periodic film of Zn6O6 with 14 Å of vacuum and a dipole correction. It was cut from the crystal's r²SCAN+rVV10 structure (indexed on a cell of 4.259, 4.259 and 4.259 Å at 90.0°, 90.0° and 90.0°), with a face of 3.012 × 3.012 Å at 90.0°. Energies are on a 3×6 k-mesh that is shifted off Γ. Levels are on a 6×6 one with Γ, which can miss a band's edge, and so are HSE06's energies, as differences from r²SCAN+rVV10's. One-shot HSE06 is HSE06's energy and levels on r²SCAN+rVV10's orbitals, without self-consistency. There is no vibrational energy, substrate or electrode. The learned potential PET-MAD, with an electrostatic term of ours, relaxed 114 arrangements of a face on 1 cut between the layers of cations, with the inside held, and then 10 whole films. With its steps, r²SCAN+rVV10 relaxed 1 structure. No larger cell was searched, and no other phase unless the film fell into it. Every atom was free, with no symmetry. The other functionals' values are single points on that structure and on its crystal's. By our own marks, a film keeps its phase if at most a twentieth of its middle layers' bonds break, as few are new, and as vectors they lie within 0.35 Å of the crystal's on average. A bond that moves by over 1.2 Å counts as broken.", "known_errors": ["r²SCAN+rVV10's bare surface energies, as means over Wulff shapes, against 17 measured on oxides, nearly all by calorimetry on powders: 28% off on average (our mark is 25%), and 7 are too large in size; the changes between them are 79% off (mark 50%), and 37 of 49 go the right way. This missed our marks. The measurements disagree too: monoclinic ZrO2 has 3.45 J/m² by its heat of solution (Radha et al., 2009), and 1.93 by that of adsorbing water (Drazin and Castro, 2015).", "r²SCAN+rVV10's shifts of the outer atoms, against 18 from diffraction on TiO2, Al2O3, MgO and ZnO: 64% off on average (our mark is 40%), and 12 are too large in size; 16 of 18 have the right sign. This missed our marks.", "The crystals' ionisation energies in HSE06, one-shot or self-consistent, against 9 from photoemission on oxides and GaN: 7% off on average (our mark is 10%), and 3 are too large in size; the changes between them are 71% off (mark 50%), and 24 of 27 go the right way. This missed our marks.", "A search with twice the effort, from another seed, found a lower form, by over 0.02 J/m², in 0 of 40 bare films that keep their phase. The largest gain was 0.00 J/m², or 0% of their mean surface energy.", "The records give the forms so found, but a film with no such start may have missed as much.", "In PBEsol, Quantum ESPRESSO's energies for each area differ from VASP's by 1.1% on average, in 82 of our bare films.", "On average over the 27 of our bare ZnO films that had both, one-shot HSE06 differs from self-consistent HSE06 by 0.4% in the energy for each area, +0.32 eV (+5.0%) in the ionisation energy and +0.09 eV (+3.4%) in the gap."], "thickness_at_the_crystal's_density_nm": 1.28, "r²SCAN+rVV10_phase": "Of the 24 bonds that its middle has as cut, it has broken 0, and it has made 0 new. As vectors they lie 0.01 Å from the crystal's. The coordination there is 6.0. So it keeps its phase.", "energies": {"about": "The film's energy over that of its crystal, for the area of its two faces, so it's their mean.", "surface_energy_J_per_m2": {"r²SCAN+rVV10": 1.084, "r²SCAN": 0.825, "PBEsol": 0.738, "LDA": 0.969, "one-shot HSE06": 0.658, "HSE06": 0.651, "spread_as_percent_of_the_main_value": 40}, "the_compound's_usual_phase": "wurtzite (P6₃mc)", "the_film's_energy_over_that_phase's_crystal_meV_per_cation": {"r²SCAN+rVV10": 352.5, "r²SCAN": 359.1, "PBEsol": 365.7, "LDA": 399.6, "one-shot HSE06": 380.8, "HSE06": 388.4}, "its_own_crystal's_part_of_that_meV_per_cation": {"r²SCAN+rVV10": 148.0, "r²SCAN": 203.3, "PBEsol": 226.5, "LDA": 216.6, "one-shot HSE06": 256.7, "HSE06": 265.5}}, "r²SCAN+rVV10_stress": {"about": "The film's stress beyond its crystal's, as the mean of its two faces. It's positive where a face would shrink, and x is along the cell's first axis.", "surface_stress_N_per_m": {"xx": 4.21, "yy": 4.18, "xy": 0.0}}, "levels_eV": {"the_top's_vacuum_over_the_bottom's": {"r²SCAN+rVV10": -0.01, "r²SCAN": -0.01, "PBEsol": -0.01, "LDA": -0.01, "HSE06": -0.01}, "about_the_edges": "Against the vacuum beside each face. The film's own edges are its last filled and first empty levels, wherever in the film they lie. The crystal's edges are those of the bulk, placed by the mean potential at the middle layers' cations, so they leave out surface states and confinement.", "the_film's_own_edges": {"r²SCAN+rVV10": {"top": {"ionisation_energy": 5.25, "electron_affinity": 3.87}, "bottom": {"ionisation_energy": 5.26, "electron_affinity": 3.88}, "gap": 1.37}, "one-shot HSE06": {"top": {"ionisation_energy": 6.18, "electron_affinity": 3.64}, "bottom": {"ionisation_energy": 6.2, "electron_affinity": 3.65}, "gap": 2.54}, "HSE06": {"top": {"ionisation_energy": 5.84, "electron_affinity": 3.36}, "bottom": {"ionisation_energy": 5.85, "electron_affinity": 3.38}, "gap": 2.48}}, "the_crystal's_edges": {"r²SCAN+rVV10": {"top": {"ionisation_energy": 5.3, "electron_affinity": 3.74}, "bottom": {"ionisation_energy": 5.31, "electron_affinity": 3.75}, "gap": 1.56}, "one-shot HSE06": {"top": {"ionisation_energy": 6.31, "electron_affinity": 3.53}, "bottom": {"ionisation_energy": 6.32, "electron_affinity": 3.54}, "gap": 2.78}, "HSE06": {"top": {"ionisation_energy": 5.95, "electron_affinity": 3.21}, "bottom": {"ionisation_energy": 5.97, "electron_affinity": 3.22}, "gap": 2.75}}}, "r²SCAN+rVV10_structure": {"about": "Coordinations are Hoppe's effective ones, with their weighted bond lengths. An anion's charge is Bader's, with its hydrogens'. A face's anions are those down to 1.2 Å under its outer layer of cations.", "space_group_within_0.05_A": "P4/nmm", "its_cut_leaves_two_like_faces": true, "the_crystal": {"coordination": 6.0, "bond_A": 2.13, "bader_charge_e": 1.32, "anions": ["1 O on 6 cations at 2.13 Å, -1.32 e"]}, "layers_of_cations_from_the_top": {"coordination": [5.0, 6.0, 6.0, 6.0, 6.0, 5.0], "bond_A": [2.125, 2.132, 2.129, 2.129, 2.132, 2.125], "bader_charge_e": [1.3, 1.31, 1.32, 1.32, 1.31, 1.3]}, "spacings_between_them_A": [2.092, 2.141, 2.126, 2.142, 2.092], "their_changes_from_the_crystal's_percent": [-1.8, 0.5, -0.2, 0.6, -1.8], "each_face's_anions_and_any_foreign_ones_inside": {"top": ["1 O on 5 cations at 2.13 Å, -1.29 e"], "bottom": ["1 O on 5 cations at 2.13 Å, -1.29 e"]}, "cell_A": [[3.012, 0.0, 0.0], [0.0, 3.012, 0.0], [0.0, 0.0, 24.7]], "fractional_positions": {"O": "0.5042 0.5086 0.7163; 0.0041 0.0087 0.6292; 0.5043 0.5087 0.5432; 0.0042 0.0088 0.4568; 0.5039 0.5090 0.3709; 0.0039 0.0091 0.2837", "Zn": "0.0041 0.0083 0.7144; 0.5039 0.5087 0.6297; 0.0043 0.0086 0.5431; 0.5042 0.5087 0.4570; 0.0037 0.0090 0.3703; 0.5039 0.5092 0.2856"}}, "run_times": ["a crystal's r²SCAN+rVV10 relaxation in VASP, with steps from PET-MAD, 2 runs (2 to 4 atoms): 198 to 283 s each on 8 vCPUs (AMD EPYC).", "a search of the faces with the learned potential PET-MAD, 2 runs (12 atoms): 64 to 70 s each on 16 vCPUs (Intel Xeon).", "a film's r²SCAN+rVV10 relaxation in VASP, with steps from PET-MAD (12 atoms): 450 s on 8 vCPUs (AMD EPYC).", "a film's single points in VASP, in r²SCAN+rVV10, r²SCAN, PBEsol and the LDA, with Bader's charges by critic2 (12 atoms): 375 s on 8 vCPUs (Intel Xeon).", "a film's one-shot HSE06 single point in VASP, after one in r²SCAN+rVV10 (12 atoms): 527 s on 8 vCPUs (Intel Xeon).", "a film's HSE06 single point in VASP, after one in r²SCAN+rVV10 (12 atoms): 2,953 s on 32 vCPUs (AMD EPYC).", "a crystal's single points in VASP, in r²SCAN+rVV10, r²SCAN, PBEsol and the LDA, with Bader's charges by critic2, 3 runs (2 to 4 atoms): 72 to 258 s each on 8 vCPUs (AMD EPYC).", "a crystal's one-shot HSE06 single point in VASP, after one in r²SCAN+rVV10, 3 runs (2 to 4 atoms): 159 to 370 s each on 8 vCPUs (AMD EPYC).", "a crystal's HSE06 single point in VASP, after one in r²SCAN+rVV10 (2 atoms): 1,794 s on 16 vCPUs (Intel Xeon).", "a crystal's HSE06 single point in VASP, after one in r²SCAN+rVV10, 2 runs (2 to 4 atoms): 2,383 to 2,392 s each on 32 vCPUs (AMD EPYC)."]}